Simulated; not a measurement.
{"formula": "NdOI", "space_group": "P4/nmm", "property": "band gap", "method": {"name": "HSE06, without phonons or spin–orbit coupling, but for the values that name the coupling", "program": "our DFT code", "known_error": "In our tests on crystals other than halides to which it gave 4 to 6 eV, HSE06 missed 14 measured band gaps by 0.4 eV on average, nearly always too narrow, and 28 edges of absorption by as much, either way."}, "notes": ["HSE06's band edges were sought on its k-mesh, at points where the ground state's bands lie at or near their edges, and where its own levels pointed to a narrower gap. So a place that symmetry doesn't fix is usually taken from those bands, and is only rough.", "Real 4f levels can lie within the gap, and absorb light below it.", "Coordinates of k are in the reciprocal axes of the conventional cell.", "The remaining notes are on the crystal's structure and ground state.", "Nd is calculated as trivalent, with its 4f electrons held in the core, so their moment and levels are left out. Its PAW file is pslibrary's, regenerated with an added f projector that was set by agreement with VASP.", "The ground state's values with spin–orbit coupling are our DFT code's without it, plus the changes that VASP finds in r²SCAN, since our DFT code can't add it with our PAW files that hold 4f electrons in the core."], "caution": "The crystal's structure or ground state is in some doubt; see the notes after the results.", "structure": {"origin_choice": 2, "cell": {"a": 4.068, "c": 9.208}, "sites": [["Nd", "2c", 0.25, 0.25, 0.1264], ["O", "2a", 0.75, 0.25, 0], ["I", "2c", 0.25, 0.25, 0.6698]], "relaxed_in": "r²SCAN+rVV10", "starting_structure": "a calculated one from the Materials Project"}, "values": {"band_gap_eV": 4.66, "gap_type": "indirect", "valence_top_at": "near k = (0.12, 0, 0)", "conduction_bottom_at": "near k = (0.38, 0.38, 0)", "least_direct_gap_eV": 4.72, "least_direct_gap_at": "Γ", "band_gap_with_spin_orbit_eV": 4.29, "least_direct_gap_with_spin_orbit_eV": 4.39}, "ground_state": {"method": "r²SCAN+rVV10", "program": "our DFT code", "energy_above_hull_meV_per_atom": 0, "band_gap_eV": 4.01, "band_gap_with_spin_orbit_eV": 3.64, "magnetic_order_without_4f_moments": "none"}, "notes_on_the_results": {"notes": ["The gap with spin–orbit coupling is HSE06's, less the 0.37 eV that the coupling takes from the gap in VASP's r²SCAN on this structure. That is only an estimate, and may be too wide, since VASP's band edges weren't searched for. The least direct gap with it is estimated in the same way. The coupling can't be added in our DFT code, since our PAW files with 4f electrons in the core are only scalar-relativistic.", "The remaining notes are on the crystal's structure and ground state.", "The ground state's band edges weren't searched for again with spin–orbit coupling, so its gap with that may be too wide."]}, "run_times": {"this_property": ["Our DFT code, HSE06 single point with band energies (6 atoms, 36 k-points, bands at 5 k-points): 42 s on 16 vCPUs (Intel Xeon)."]}}